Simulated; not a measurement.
{"formula": "Mg15Sn", "space_group": "P-6m2", "property": "orbital make-up of the electronic states", "method": {"name": "r²SCAN, with Löwdin's projections of the states", "program": "our DFT code", "known_error": "In our tests on 61 crystals, our DFT code and VASP agreed within 0.05 eV on a centre and 1 point on a share nine times in ten, but another choice of orbitals often changes a share by 10 to 60% of itself, and typically moves a centre by 0.1 eV, or by 0.3 for an early metal's d and 0.7 for a metal's p."}, "notes": ["Our DFT code projects the states on free atoms' orbitals, made orthogonal by Löwdin's method, and our own script averages over energy, so counts and shares are approximate.", "A shell's centre is the mean energy of the middle 80% of its filled states, over all its element's atoms, and its marks are the means around their 10% and 90% points. Its count includes its share of the bonds, so a formally empty shell has one too.", "Energies are from the Fermi level, and states are counted down to −17 eV. A shell may have gaps between its marks, so its centre is a mean and needn't be a level. Weight in a distant band can pull a mark far out, and the centre too.", "Densities of states are of both spins, and are converged to about 5%, except beside narrow peaks and in dips. Those at the Fermi level are averaged over about 0.1 eV, so beside a steep edge they take in its tail.", "These states are calculated without spin–orbit coupling, which would split Sn 5p."], "caution": "Some of these results are doubtful; see the notes after them.", "structure": {"cell": {"a": 6.346, "c": 10.352}, "sites": [["Mg", "1a", 0, 0, 0], ["Mg", "2h", "1/3", "2/3", 0.2483], ["Mg", "3j", 0.5007, 0.4993, 0], ["Mg", "3k", 0.4988, 0.5012, 0.5], ["Mg", "6n", 0.8328, 0.1672, 0.2502], ["Sn", "1b", 0, 0, 0.5]], "relaxed_in": "r²SCAN", "starting_structure": "a calculated one from the Materials Project"}, "values": {"filled_shells": {"Sn 5s": {"electrons_per_atom": 1.9, "centre_eV": -7.5, "lower_mark_eV": -8.7, "upper_mark_eV": -2.8}, "Sn 5p": {"electrons_per_atom": 4.1, "centre_eV": -2.96, "lower_mark_eV": -5.3, "upper_mark_eV": -0.8}}, "states_at_the_fermi_level_per_eV_per_atom": 0.4, "mean_states_per_eV_per_atom_in_ranges_from_the_fermi_level": {"−1.5 to 0 eV": 0.37, "−0.3 to 0 eV": 0.39, "0 to 0.3 eV": 0.39, "0 to 1.5 eV": 0.42}, "shares_at_the_fermi_level_percent": {"Sn 5p": 9, "Sn 5s": 1, "the rest": 90}, "states_at_the_fermi_level_per_eV_per_atom_of_its_element": {"Sn 5s": 0.048, "Sn 5p": 0.58}}, "ground_state": {"method": "r²SCAN", "program": "our DFT code", "energy_above_hull_meV_per_atom": 29, "magnetic_order": "none"}, "notes_on_the_results": {"notes": ["Within 1.5 eV of the Fermi level the density of states, per eV and atom and averaged over about 0.1 eV, is highest (0.46) at +0.75 eV. Within 1.5 eV of the Fermi level it is lowest (0.30) at −0.70 eV.", "The rest of the states lies in shells that aren't named, such as most elements' outer s, or in no orbital, as between the atoms. At the Fermi level it is so large that the named shells are a poor description. Most metals' empty p shells aren't projected on, so their neighbours' counts and shares take in part of that weight."]}, "run_times": {"this_property": ["Our DFT code, r²SCAN single point with density of states (16 atoms, 196 k-points, 1,008-point k-mesh for the density of states): 34 s on 16 vCPUs (AMD EPYC)."]}}